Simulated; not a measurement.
{"formula": "Pd6ScO8", "space_group": "Fm-3m", "property": "optical response and colour of a metal", "method": {"name": "r²SCAN", "program": "dft", "known_error": "In our tests on 21 metals, its reflectance near 633 nm missed the measured one by 4 percentage points in the median, but by 19 to 28 in copper, TiN and AuAl₂, and in an earlier test by 38 in VN."}, "notes": ["The spectrum is that of independent particles, without local fields or spin–orbit coupling. The free electrons' damping isn't calculated, but taken as 0.1 eV. The transitions between bands are smeared by 0.1 eV, and their lifetimes, which would smooth peaks and dips, are left out.", "A reflectance is a flat surface's at normal incidence, and the colour is that of its mirror reflection in daylight. They and ε are means over polarisations. The film is free-standing and has that mean ε, and the sunlight is AM1.5G. The sphere is far smaller than the wavelength, and a value for a range is a mean over photon energy. The dip is the lowest clear local minimum from 390 to 750 nm, and its place is only rough.", "The lowest plasmon is taken as the first energy at which ε₁ rises through zero with an ε₂ under 2, or under 5 if that zero is sharp. The strongest peak of energy loss can lie far higher. Over 8 eV ε₁ often grazes zero, so the plasmon can be many eV wide, and another zero could have counted. Its energy hasn't been tested against measurement."], "structure": {"cell": {"a": 9.475}, "sites": [["Pd", "24d", 0, 0.25, 0.25], ["Sc", "4a", 0, 0, 0], ["O", "32f", 0.1363, 0.1363, 0.1363]], "relaxed_in": "r²SCAN", "starting_structure": "a guess, made by putting other elements into another crystal's structure, and relaxing or resizing it with learned potentials"}, "values": {"unscreened_plasma_energy_of_free_electrons_eV": 1.48, "lowest_plasmon_eV": 9.23, "interband_onset_eV": null, "reflectance_percent": {"450 nm": 29, "550 nm": 34, "633 nm": 33, "650 nm": 32}, "permittivity_at_633_nm": {"ε1": 13, "ε2": 4.1}, "dip_in_reflectance": {"wavelength_nm": 460, "reflectance_percent": 29}, "interband_ε2": {"0.5 eV": 1.2, "0.75 eV": 0.73, "1 eV": 1.3, "1.25 eV": 1.1, "1.5 eV": 0.28, "2 eV": 5.0, "3 eV": 8.4, "5 eV": 5.2}, "colour_CIELAB": {"L*": 64, "a*": 0, "b*": 4, "C*": 4}, "sunlight_absorbed_by_an_opaque_piece_percent": 74, "daylight_through_a_10_nm_film_percent": 48, "absorption_of_a_small_sphere_in_water_um2_per_um3": {"400 to 700 nm": 8.9, "700 to 1350 nm": 1.1}, "mean_interband_ε2_from_800_to_2500_nm": 0.94}, "ground_state": {"method": "r²SCAN", "program": "dft", "energy_above_hull_meV_per_atom": 20, "magnetic_order": "none"}, "notes_on_the_results": {"notes": ["The mean ε₁ first rises through zero at 0.55 eV, but with an ε₂ of 2.1 that is too damped to count as a plasmon. With such a loss a zero counts only if its width is under a fifth of its energy, and this one's width is 0.14 eV, which depends on the assumed damping. The lowest zero that is sharp, or has little loss, is the plasmon at 9.23 eV.", "Up to 8 eV, the mean ε₂ of the transitions between bands has 5 peaks, of which the lowest in energy and the most prominent are 1.5 at 1.1 eV, 8.4 at 2.3 eV, 10 at 3.2 eV and 7.7 at 6.6 eV. It is already over 1 at 0.3 eV, the lowest energy that is looked at, so no onset is given. But it falls under 1 higher up. Counting only energies below 5 eV, it stays there longest from 1.29 eV, and that stretch ends at 1.82 eV. A clear window, in which it stays under 1 just above the plasmon, is looked for only where the plasmon lies under 5 eV.", "Between 0.5 and 5 eV, a small sphere of it in water absorbs with its most prominent peak at 4.08 eV, where its cross-section for each volume is 40 μm² per μm³ and ε is 1.9 + 4.8i. The sphere's plasmon needs ε₁ near −3.5 and a small ε₂.", "The remaining notes are on the crystal's structure and ground state.", "The ground state's Fermi level lies about 0.2 eV below a gap of about 1.5 eV, with 1 hole between them for every 15 atoms."]}, "run_times": {"this_property": ["r²SCAN single point with independent-particle optics (15 atoms, 7×7×7 k-mesh, 185 bands, k·p interpolation between the k-points): 64 s on 4 vCPUs (AMD EPYC)."]}}